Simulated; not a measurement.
{"formula": "Mg3MnO4", "space_group": "I4/mmm", "property": "Bader charges", "method": {"name": "r²SCAN+U (U = 1.7 eV on Mn), with Bader's analysis of the density", "program": "our DFT code", "known_error": "In our tests on over 100 crystals, our DFT code's and VASP's mean charges of an element differed by 0.01 e in the median, and by about 0.3 e at most, in perchlorates, where our DFT code's match a calculation with all the electrons."}, "notes": ["Sites are numbered by element in the order of the structure's list, and are given only where an element's atoms differ by 0.05 e or more.", "A Bader charge is not an oxidation state: in a salt it's usually smaller, and in an alloy it also counts how the atoms share the space.", "Our own script averages the atoms' charges, and gives any maximum of the density on a bond between two like atoms of a non-metal or metalloid to those atoms.", "The remaining notes are on the crystal's structure and ground state.", "In our tests on oxides of divalent Mn or Ni, the gap in r²SCAN with a U was mostly too narrow, by up to 1.8 eV.", "r²SCAN+U can choose the wrong magnetic order, or give one to a crystal that really has none."], "values": {"mean_charges_e": {"Mg": 1.75, "Mn": 1.46, "O": -1.68}, "charges_of_unlike_sites_e": {"O1": -1.65, "O2": -1.7}, "mean_basin_volumes_Å3": {"Mg": 4.6, "Mn": 9.1, "O": 13.9}}, "structure": {"cell": {"a": 4.278, "c": 8.567}, "sites": [["Mg", "2a", 0, 0, 0], ["Mg", "4d", 0, 0.5, 0.25], ["Mn", "2b", 0, 0, 0.5], ["O", "4c", 0, 0.5, 0], ["O", "4e", 0, 0, 0.2408]], "relaxed_in": "r²SCAN+U (U = 1.7 eV on Mn)", "starting_structure": "a calculated one from the Materials Project"}, "ground_state": {"method": "r²SCAN+U", "program": "our DFT code", "energy_above_hull_meV_per_atom": 24, "magnetic_order": "antiferromagnetic"}, "run_times": {"this_property": ["Our DFT code, r²SCAN+U single point with Bader charges (16 atoms, 216 k-points, spin-polarised): 17 s on 16 vCPUs (AMD EPYC)."]}}